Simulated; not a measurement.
{"material": "amorphous SiO₂/largely crystalline HfO₂ with an oxide layer of 75% Tc and 25% Te", "family": "dipole layers between amorphous silica and largely crystalline hafnia", "design": {"dopant": "Te", "codopant": "Tc", "share": 75}, "added_cations_1e14_per_cm2": {"Tc": 5.44, "Te": 1.81}, "method": "Learned potentials made this structure. NEP89 quenched the two films, and PET-MAD relaxed them, and then, with every mass set to 25 u, melted the middle of the stack at 5000 K, held it at 3200 K for 4.5 ps, cooled it to 1400 K in 9 ps and then to 100 K, and relaxed it. r²SCAN at 500 eV (PAW, Γ point, dipole correction) then relaxed it for up to 12 steps, towards 0.12 eV/Å. Atoms tagged 0 stayed where the potentials put them, and those tagged 2 moved as one body. The undoped stacks' and crystalline oxides' values were calculated beforehand in the DFT code, with the same PAW files. A threshold shift is the vacuum step of a blank, which is the same stack with a layer of HfO₂, less this stack's. In trials with Tc alone, no chain of bonds joined the silica to the hafnia in 8 of 11 cells. The shift of such a cell is that of two separate faces with the oxide between them, and not of a bonded gate stack.", "check_against_measurements": "This method missed its check: for six elements, differences between mean shifts were 0.32 V off, where 0.25 was allowed and predicting no change gives 0.44. That supports a large change's direction, and not its size. The other quantities are unchecked. No measured shift was compared for Tc. No measured shift was compared for Te.", "limits": "There is no silicon channel, gate metal or fixed charge, and the layer was put at the interface by hand. The potentials have no explicit long-range electrostatics. PET-MAD's energies favour large dipoles more than r²SCAN's do, so it probably exaggerates differences between layers. The slab's free faces can set its gap. The melt's height is fixed by an assumed volume for each oxide, which the added thickness mostly repeats.", "note": "This is one small glass. Its step scatters from glass to glass by 0.6 to 1.2 V, depending on the layer, so only the mean of many is a prediction. A state's shares are as the DFT code divides it among the atoms, and another division would give other shares.", "zero_of_the_shifts": "The blank only adds HfO₂ to HfO₂, which should shift nothing, yet its vacuum step lies 0.26 ± 0.05 V from that of the stack with no layer, for an unknown cause. So the zero of these shifts is unsure by about that much, and those from the blank were mostly more negative than the measured ones.", "r2SCAN": {"vacuum_step_hafnia_less_silica_eV": -1.112, "slab_gap_eV": 1.42, "highest_filled_state_shares": {"O": 0.95, "Si": 0.0, "Hf": 0.05, "Tc": 0.0, "Te": 0.0}, "lowest_empty_state_shares": {"O": 0.49, "Si": 0.0, "Hf": 0.03, "Tc": 0.47, "Te": 0.0}, "threshold_shift_V": 0.085, "largest_force_left_eV_per_angstrom": 1.868, "dopants": {"Tc": {"effective_coordination_number": 4.25, "oxygen_bond_angstrom": 1.747, "share_of_its_oxygens_on_Si": 0.0, "share_of_its_oxygens_on_Hf": 0.59}, "Te": {"effective_coordination_number": 3.14, "oxygen_bond_angstrom": 1.924, "share_of_its_oxygens_on_Si": 0.33, "share_of_its_oxygens_on_Hf": 0.17}}, "Si_O_Si_bridges": 47, "oxygens_on_one_Si": 2, "O_O_bonds": 0}, "structure_from_the_learned_potentials": {"cell_angstrom": [10.5, 10.5, 32.0], "elements": "O Si O Si O O O O O O Si O Si O O O O Si O Si O O O Si O O Si O O O O Si Si Si O O Si O Si O O O O O O O Si Si Si O Si O Si Si O Si O O O O Si O Si Si O O O O O O Si O O Hf O O O O O O O Hf O O Hf O O Hf Hf Hf Hf O O O O O Hf O O O O O Hf O Hf Hf Hf O Hf O Hf Hf O O O Hf O Hf Hf O O O O Hf O O O O O O Hf O O Hf O O Hf O O Hf Hf O O O O O O O Tc O Tc O Tc O Tc O O O O Tc O O O O Te Tc O O O O O O Te O O O O", "tags": "100011000101101101011011100110011111000111001110001001111000010000000100112112122211122211122211212112212121122112112112212212222112221121122211111111111111111111111111111111111", "positions_angstrom": [[1.091, 3.157, 10.332], [8.499, 0.38, 6.528], [6.005, 5.307, 8.12], [9.253, 5.872, 7.063], [6.858, 0.606, 15.458], [6.879, 4.174, 10.17], [2.183, 1.842, 8.309], [8.112, 10.235, 7.971], [0.698, 2.908, 6.388], [6.256, 8.926, 9.381], [9.8, 2.844, 7.236], [9.535, 5.621, 10.5], [0.983, 1.846, 9.387], [5.594, 0.103, 7.502], [2.778, 3.751, 12.164], [8.977, 0.842, 11.496], [1.512, 9.627, 7.978], [6.893, 8.298, 10.742], [10.091, 1.973, 8.572], [9.516, 7.103, 9.843], [4.336, 3.963, 9.865], [7.318, 10.379, 5.516], [6.85, 0.912, 9.93], [3.959, 4.546, 11.347], [6.937, 9.538, 11.821], [7.854, 5.862, 6.231], [1.434, 7.113, 6.214], [0.162, 9.595, 12.437], [2.933, 8.344, 9.903], [1.994, 0.681, 5.948], [9.397, 4.352, 7.602], [0.451, 8.058, 11.986], [0.035, 0.562, 11.75], [1.222, 3.272, 11.94], [9.999, 6.94, 12.704], [4.179, 0.939, 11.124], [5.011, 2.874, 6.313], [5.503, 6.865, 6.013], [4.252, 7.87, 6.021], [8.472, 8.123, 10.487], [1.988, 7.764, 12.357], [0.859, 0.539, 10.339], [9.069, 6.907, 8.327], [4.816, 9.271, 5.305], [0.38, 7.825, 10.354], [3.523, 6.091, 11.13], [6.709, 5.175, 11.479], [2.5, 8.381, 8.369], [2.096, 2.129, 6.704], [8.59, 2.023, 6.506], [3.25, 7.65, 11.333], [5.71, 4.23, 5.732], [5.738, 3.947, 8.997], [9.564, 5.466, 12.123], [8.012, 5.077, 12.467], [7.371, 0.57, 11.452], [0.165, 4.354, 12.532], [1.685, 7.072, 7.833], [0.053, 6.23, 6.095], [9.991, 10.393, 6.222], [1.025, 9.971, 6.447], [5.352, 4.616, 12.213], [6.66, 10.376, 8.684], [6.28, 5.552, 6.519], [3.852, 8.416, 7.488], [5.303, 1.534, 5.431], [3.381, 3.003, 6.279], [5.571, 2.79, 7.858], [1.128, 8.597, 5.619], [0.8, 1.796, 12.559], [5.718, 0.02, 5.879], [2.946, 6.941, 5.528], [1.005, 0.078, 23.06], [6.22, 6.119, 22.503], [6.368, 9.172, 24.875], [2.733, 2.943, 20.687], [4.245, 8.807, 20.302], [6.366, 3.926, 24.876], [1.409, 7.822, 22.508], [8.118, 3.6, 26.687], [8.118, 8.851, 26.688], [4.616, 5.04, 25.17], [7.45, 4.774, 16.538], [10.349, 5.695, 20.754], [9.815, 1.591, 22.567], [9.867, 9.174, 24.872], [1.124, 1.157, 26.635], [8.116, 10.289, 25.162], [8.113, 9.748, 21.188], [2.848, 1.428, 22.442], [1.012, 9.448, 21.271], [9.87, 1.199, 24.681], [4.618, 1.157, 26.634], [2.864, 3.927, 24.877], [8.326, 2.793, 23.121], [9.944, 0.234, 20.852], [4.618, 10.288, 25.163], [1.92, 4.68, 18.522], [1.115, 3.598, 26.695], [6.78, 1.574, 12.562], [4.936, 1.696, 19.154], [6.367, 6.45, 24.685], [2.866, 7.704, 26.267], [0.702, 1.167, 15.635], [2.866, 2.451, 26.262], [3.31, 3.333, 18.862], [9.867, 2.453, 26.263], [5.447, 6.116, 20.62], [8.992, 2.011, 19.298], [1.113, 8.851, 26.689], [1.117, 5.038, 25.17], [9.976, 6.651, 22.564], [2.514, 1.921, 17.64], [2.87, 1.204, 24.675], [8.202, 0.111, 23.033], [2.904, 6.469, 22.596], [4.613, 3.598, 26.691], [1.15, 4.044, 21.332], [1.059, 6.374, 19.316], [9.87, 3.923, 24.876], [8.11, 1.161, 26.632], [1.122, 5.267, 23.034], [1.123, 6.41, 26.639], [1.116, 10.29, 25.162], [5.002, 4.448, 18.71], [2.872, 6.454, 24.682], [2.866, 9.178, 24.88], [9.867, 6.449, 24.685], [8.119, 6.409, 26.64], [9.953, 6.818, 18.043], [6.661, 1.922, 22.512], [6.365, 1.2, 24.676], [4.618, 8.847, 26.688], [6.368, 7.701, 26.267], [8.204, 8.924, 19.211], [4.594, 7.64, 22.786], [9.867, 7.706, 26.264], [1.15, 2.625, 22.759], [6.121, 0.014, 21.406], [6.365, 2.452, 26.26], [8.119, 5.039, 25.167], [4.617, 6.407, 26.644], [6.596, 4.17, 21.472], [4.188, 10.146, 22.936], [6.711, 8.186, 21.795], [5.062, 10.14, 17.396], [7.855, 1.447, 20.866], [1.957, 9.728, 17.075], [1.267, 0.748, 17.154], [7.419, 3.408, 19.224], [5.025, 9.105, 21.724], [4.521, 5.173, 23.095], [5.754, 1.127, 17.719], [1.349, 8.239, 19.676], [8.891, 3.995, 16.142], [7.548, 5.974, 19.196], [4.37, 8.624, 12.026], [9.486, 8.353, 21.734], [10.01, 5.119, 15.57], [6.44, 4.82, 19.733], [7.463, 0.97, 18.147], [6.416, 6.77, 11.112], [9.509, 3.184, 17.624], [8.186, 5.79, 22.937], [3.539, 10.438, 12.464], [8.773, 8.117, 17.741], [8.546, 2.88, 14.899], [5.205, 2.379, 16.657], [4.692, 2.18, 22.547], [10.121, 2.918, 20.684], [2.456, 0.237, 20.924], [2.443, 5.708, 20.815], [6.056, 1.79, 14.337], [9.542, 9.264, 16.793], [4.527, 0.561, 14.006], [7.483, 7.568, 16.845], [10.49, 0.806, 18.354]]}, "structure_after_r2SCAN": {"cell_angstrom": [10.5, 10.5, 32.0], "elements": "O Si O Si O O O O O O Si O Si O O O O Si O Si O O O Si O O Si O O O O Si Si Si O O Si O Si O O O O O O O Si Si Si O Si O Si Si O Si O O O O Si O Si Si O O O O O O Si O O Hf O O O O O O O Hf O O Hf O O Hf Hf Hf Hf O O O O O Hf O O O O O Hf O Hf Hf Hf O Hf O Hf Hf O O O Hf O Hf Hf O O O O Hf O O O O O O Hf O O Hf O O Hf O O Hf Hf O O O O O O O Tc O Tc O Tc O Tc O O O O Tc O O O O Te Tc O O O O O O Te O O O O", "tags": "100011000101101101011011100110011111000111001110001001111000010000000100112112122211122211122211212112212121122112112112212212222112221121122211111111111111111111111111111111111", "positions_angstrom": [[1.123, 3.16, 10.298], [8.499, 0.38, 6.528], [6.005, 5.307, 8.12], [9.253, 5.872, 7.063], [6.925, 0.76, 15.378], [6.878, 4.157, 10.172], [2.183, 1.842, 8.309], [8.112, 10.235, 7.971], [0.698, 2.908, 6.388], [6.262, 8.922, 9.377], [9.8, 2.844, 7.236], [9.511, 5.621, 10.499], [0.982, 1.836, 9.378], [5.594, 0.103, 7.502], [2.795, 3.739, 12.161], [8.93, 0.876, 11.522], [1.512, 9.627, 7.978], [6.911, 8.294, 10.728], [10.091, 1.973, 8.572], [9.518, 7.099, 9.839], [4.339, 3.978, 9.865], [7.318, 10.379, 5.516], [6.815, 0.902, 9.945], [3.96, 4.552, 11.345], [6.944, 9.517, 11.818], [7.854, 5.862, 6.231], [1.434, 7.113, 6.214], [0.108, 9.594, 12.396], [2.927, 8.34, 9.904], [1.994, 0.681, 5.948], [9.397, 4.352, 7.602], [0.427, 8.059, 11.978], [-0.006, 0.573, 11.739], [1.24, 3.266, 11.901], [9.994, 6.93, 12.703], [4.057, 0.963, 11.165], [5.011, 2.874, 6.313], [5.503, 6.865, 6.013], [4.252, 7.87, 6.021], [8.488, 8.135, 10.48], [1.97, 7.798, 12.352], [0.814, 0.534, 10.328], [9.069, 6.907, 8.327], [4.816, 9.271, 5.305], [0.386, 7.804, 10.349], [3.499, 6.09, 11.134], [6.716, 5.174, 11.468], [2.5, 8.381, 8.369], [2.096, 2.129, 6.704], [8.59, 2.023, 6.506], [3.23, 7.648, 11.334], [5.71, 4.23, 5.732], [5.738, 3.947, 8.997], [9.564, 5.454, 12.121], [8.01, 5.058, 12.465], [7.339, 0.561, 11.468], [0.194, 4.357, 12.471], [1.685, 7.072, 7.833], [0.053, 6.23, 6.095], [9.991, 10.393, 6.222], [1.025, 9.971, 6.447], [5.354, 4.631, 12.208], [6.66, 10.376, 8.684], [6.28, 5.552, 6.519], [3.852, 8.416, 7.488], [5.303, 1.534, 5.431], [3.381, 3.003, 6.279], [5.571, 2.79, 7.858], [1.128, 8.597, 5.619], [0.806, 1.797, 12.514], [5.718, 0.02, 5.879], [2.946, 6.941, 5.528], [1.468, -0.487, 22.295], [6.701, 5.531, 21.759], [6.837, 8.595, 24.112], [3.262, 2.274, 19.98], [4.583, 8.048, 19.603], [6.835, 3.348, 24.113], [1.864, 7.233, 21.778], [8.588, 3.022, 25.924], [8.587, 8.274, 25.925], [5.085, 4.463, 24.407], [7.288, 3.774, 15.734], [10.802, 5.125, 19.98], [10.269, 1.03, 21.807], [10.336, 8.596, 24.109], [1.594, 0.58, 25.872], [8.586, 9.711, 24.399], [8.56, 9.133, 20.476], [3.242, 0.83, 21.644], [1.424, 8.831, 20.539], [10.339, 0.622, 23.918], [5.088, 0.58, 25.871], [3.333, 3.349, 24.114], [8.83, 2.263, 22.418], [10.357, -0.362, 20.106], [5.087, 9.71, 24.4], [2.13, 3.776, 18.086], [1.584, 3.02, 25.932], [6.661, 1.497, 12.586], [5.256, 0.997, 18.588], [6.836, 5.872, 23.922], [3.336, 7.126, 25.504], [1.003, 0.371, 14.867], [3.335, 1.873, 25.499], [3.704, 2.518, 18.072], [10.336, 1.876, 25.5], [5.934, 5.544, 19.872], [9.307, 1.435, 18.581], [1.582, 8.273, 25.926], [1.586, 4.461, 24.406], [10.452, 6.041, 21.812], [2.551, 1.107, 17.058], [3.338, 0.626, 23.912], [8.608, -0.461, 22.28], [3.356, 5.859, 21.83], [5.082, 3.02, 25.928], [1.635, 3.427, 20.423], [1.506, 5.764, 18.569], [10.339, 3.345, 24.113], [8.579, 0.583, 25.869], [1.614, 4.66, 22.22], [1.592, 5.833, 25.876], [1.585, 9.712, 24.398], [5.241, 3.888, 18.019], [3.341, 5.876, 23.919], [3.334, 8.601, 24.117], [10.336, 5.872, 23.922], [8.588, 5.832, 25.877], [10.394, 6.174, 17.25], [7.138, 1.491, 21.8], [6.834, 0.623, 23.913], [5.087, 8.27, 25.925], [6.837, 7.124, 25.504], [8.702, 8.218, 18.447], [5.08, 7.031, 22.027], [10.336, 7.128, 25.501], [1.573, 2.048, 21.917], [6.529, -0.683, 20.427], [6.834, 1.875, 25.497], [8.588, 4.462, 24.404], [5.086, 5.83, 25.881], [7.002, 3.547, 20.746], [4.641, 9.547, 22.148], [7.158, 7.591, 21.076], [5.371, 9.475, 16.835], [8.278, 0.88, 20.215], [2.145, 8.926, 16.406], [1.411, -0.067, 16.435], [7.618, 2.683, 18.474], [5.446, 8.512, 20.945], [4.991, 4.586, 22.334], [6.051, 0.468, 17.099], [1.677, 7.631, 18.943], [8.926, 3.374, 15.418], [7.909, 5.2, 18.3], [4.332, 8.645, 12.025], [9.921, 7.764, 21.037], [9.809, 4.782, 15.032], [6.734, 4.176, 18.964], [7.694, 0.178, 17.675], [6.435, 6.766, 11.099], [9.678, 2.592, 16.843], [8.66, 5.196, 22.177], [3.448, 10.401, 12.464], [9.201, 7.443, 16.952], [8.914, 2.328, 14.074], [4.927, 1.828, 16.345], [5.142, 1.474, 21.835], [10.517, 2.329, 19.87], [2.897, -0.42, 20.161], [2.926, 5.189, 20.016], [5.793, 1.863, 14.281], [9.904, 8.585, 15.931], [4.536, 0.384, 13.99], [7.872, 6.86, 16.123], [10.542, 0.054, 17.53]]}, "run_times": ["melt and quench of 2 cells with the learned potential PET-MAD, 64 runs (177 atoms): 2,347 to 5,969 s each on 4 vCPUs (AMD EPYC, Intel Xeon).", "r²SCAN relaxation, 125 runs (177 atoms): 145 to 1,381 s each on 16 vCPUs (AMD EPYC, Intel Xeon).", "HSE06 single point, 3 runs (177 atoms): 746 to 1,164 s each on 16 vCPUs (AMD EPYC)."]}